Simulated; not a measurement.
{"formula": "AlSnSbO6", "space_group": "P-31c", "property": "phonon spectrum", "method": {"name": "harmonic phonons by finite displacements in r²SCAN", "program": "The DFT code for the forces and phonopy 4.13 for the interpolation, with our own scripts for the force constants and sums", "known_error": "In our tests of r²SCAN on insulators without moments, the highest optical frequency at Γ, without any longitudinal shift, was typically 1.3% from the measured one (91 crystals) and the entropy at 298 K 1.2% (62), with nine in ten within about 6 and 4%, but one soft polar mode was 30% too low."}, "notes": ["The force constants are from frozen waves at 4 distinct wavevectors, on a superlattice that is at least 9 Å across.", "The LO–TO splitting is from Born charges and ε∞ found by perturbation theory with r²SCAN.", "The optical frequencies at Γ are without the shift of the longitudinal modes.", "On a superlattice under 10 Å across the displacements may be off by 5% or more, since it has few of the long waves on which they rest.", "The sums over the modes are given whether or not the crystal survives to each temperature, and leave out anharmonicity and thermal expansion.", "An instability between the calculated wavevectors could be missed, as could a weak one to a uniform strain.", "The Debye temperature is that of a Debye spectrum with the same mean frequency, and can lie far from the usual one, which rests on the sound waves.", "The dispersion's lines are in the reciprocal axes of the conventional cell, and run from Γ up to the wave that doubles the primitive cell. A point with * is interpolated, which is least sure for the lowest branches, and can make a real mode imaginary. At ζ = 0 the longitudinal modes have their shift for that direction. On a superlattice under 10 Å across, a low mode with * can be off by half or more, as one was in our test of HfVGe.", "The values leave out spin–orbit coupling.", "The remaining notes are on the crystal's structure and ground state.", "The gap in r²SCAN is typically 20 to 30% too narrow, by our tests."], "structure": {"cell": {"a": 4.997, "c": 8.867}, "sites": [["Al", "2c", "1/3", "2/3", 0.25], ["Sn", "2b", 0, 0, 0], ["Sb", "2d", "2/3", "1/3", 0.25], ["O", "12i", 0.0113, 0.3521, 0.1323]], "relaxed_in": "r²SCAN", "starting_structure": "a calculated one from the Alexandria database"}, "values": {"has_imaginary_modes": false, "highest_frequency_cm-1": 785, "optical_frequencies_at_gamma_cm-1": [154, 154, 163, 173, 173, 203, 210, 232, 238, 238, 251, 258, 258, 318, 318, 352, 352, 383, 383, 399, 426, 427, 443, 443, 445, 445, 465, 481, 481, 483, 483, 543, 545, 545, 556, 564, 564, 574, 574, 609, 618, 618, 620, 631, 679, 679, 717, 717, 736, 737, 776], "highest_longitudinal_frequency_at_gamma_cm-1": 785, "frequencies_at_zone_boundary_cm-1": {"A": [86, 86, 86, 86, 120, 120, 205, 205, 219, 219, 219, 219, 274, 274, 285, 285, 285, 285, 372, 372, 372, 372, 404, 404, 446, 446, 446, 446, 454, 454, 485, 485, 485, 485, 552, 552, 552, 552, 567, 567, 590, 590, 590, 590, 623, 623, 703, 703, 703, 703, 736, 736, 777, 777], "M": [97, 137, 149, 151, 164, 168, 179, 184, 185, 209, 217, 224, 252, 254, 275, 298, 308, 309, 341, 353, 376, 381, 396, 397, 406, 418, 449, 459, 460, 466, 475, 492, 493, 506, 512, 541, 553, 554, 568, 573, 610, 612, 616, 626, 640, 650, 653, 673, 691, 693, 735, 752, 754, 761], "L": [123, 123, 146, 146, 158, 158, 180, 180, 205, 205, 228, 228, 239, 239, 275, 275, 328, 328, 355, 355, 369, 369, 397, 397, 410, 410, 445, 445, 470, 470, 480, 480, 494, 494, 535, 535, 560, 560, 570, 570, 598, 598, 623, 623, 650, 650, 668, 668, 686, 686, 744, 744, 757, 757]}, "dispersion_cm-1": {"(ζ, 0, 0)": {"ζ = 0": [0, 0, 0, 154, 154, 163, 173, 174, 203, 210, 232, 238, 243, 251, 258, 266, 318, 318, 352, 383, 383, 391, 399, 426, 427, 443, 444, 445, 445, 465, 481, 481, 483, 486, 543, 545, 556, 564, 564, 574, 574, 609, 611, 618, 620, 631, 679, 679, 701, 717, 736, 737, 776, 785], "ζ = 1/4*": [83, 89, 127, 138, 148, 154, 177, 188, 202, 212, 217, 221, 245, 260, 266, 277, 307, 317, 360, 368, 378, 385, 399, 413, 421, 430, 450, 452, 453, 455, 483, 491, 498, 500, 525, 530, 554, 559, 564, 582, 588, 600, 620, 622, 632, 643, 673, 683, 689, 697, 735, 740, 765, 777], "ζ = 1/2": [97, 137, 149, 151, 164, 168, 179, 184, 185, 209, 217, 224, 252, 254, 275, 298, 308, 309, 341, 353, 376, 381, 396, 397, 406, 418, 449, 459, 460, 466, 475, 492, 493, 506, 512, 541, 553, 554, 568, 573, 610, 612, 616, 626, 640, 650, 653, 673, 691, 693, 735, 752, 754, 761]}, "(ζ, ζ, 0)": {"ζ = 0": [0, 0, 0, 154, 154, 163, 173, 174, 203, 210, 232, 238, 243, 251, 258, 266, 318, 318, 352, 383, 383, 391, 399, 426, 427, 443, 444, 445, 445, 465, 481, 481, 483, 486, 543, 545, 556, 564, 564, 574, 574, 609, 611, 618, 620, 631, 679, 679, 701, 717, 736, 737, 776, 785], "ζ = 1/3*": [126, 126, 142, 153, 153, 157, 186, 186, 189, 199, 224, 224, 267, 268, 268, 285, 315, 315, 341, 341, 386, 386, 401, 401, 423, 423, 425, 430, 460, 466, 477, 477, 493, 494, 535, 535, 555, 564, 570, 570, 609, 609, 622, 630, 630, 660, 660, 670, 685, 685, 747, 747, 751, 761], "ζ = 1/2": [97, 137, 149, 151, 164, 168, 179, 184, 185, 209, 217, 224, 252, 254, 275, 298, 308, 309, 341, 353, 376, 381, 396, 397, 406, 418, 449, 459, 460, 466, 475, 492, 493, 506, 512, 541, 553, 554, 568, 573, 610, 612, 616, 626, 640, 650, 653, 673, 691, 693, 735, 752, 754, 761]}, "(0, 0, ζ)": {"ζ = 0": [0, 0, 0, 154, 154, 163, 173, 173, 210, 232, 238, 238, 251, 258, 258, 270, 318, 318, 352, 352, 383, 383, 400, 426, 427, 443, 443, 445, 445, 465, 481, 481, 483, 483, 545, 545, 556, 564, 564, 574, 574, 583, 609, 618, 618, 631, 679, 679, 717, 717, 736, 737, 776, 778], "ζ = 1/4*": [44, 44, 64, 126, 126, 155, 196, 196, 208, 213, 234, 234, 266, 266, 266, 272, 307, 307, 360, 360, 380, 380, 401, 412, 441, 444, 444, 446, 446, 462, 483, 483, 485, 485, 544, 544, 559, 563, 563, 577, 577, 577, 608, 608, 614, 629, 688, 688, 713, 713, 736, 737, 776, 778], "ζ = 1/2": [86, 86, 86, 86, 120, 120, 205, 205, 219, 219, 219, 219, 274, 274, 285, 285, 285, 285, 372, 372, 372, 372, 404, 404, 446, 446, 446, 446, 454, 454, 485, 485, 485, 485, 552, 552, 552, 552, 567, 567, 590, 590, 590, 590, 623, 623, 703, 703, 703, 703, 736, 736, 777, 777]}}, "density_of_states": {"bin_width_cm-1": 40, "percent_of_modes": [0, 1, 3, 6, 7, 7, 5, 4, 4, 6, 6, 8, 7, 6, 7, 7, 5, 4, 5, 3]}, "mean_frequency_cm-1": 433, "mean_frequency_by_element_cm-1": {"Al": 424, "Sn": 204, "Sb": 252, "O": 502}, "debye_temperature_of_the_mean_frequency_K": 830, "widest_gap_cm-1": 18, "branch_groups": [{"branches": 18, "range_cm-1": [0, 331], "kinetic_energy_percent": {"O": 36, "Sn": 31, "Sb": 26}}, {"branches": 32, "range_cm-1": [339, 717], "kinetic_energy_percent": {"O": 81, "Al": 14}}, {"branches": 4, "range_cm-1": [735, 785], "kinetic_energy_percent": {"O": 91}}], "zero_point_energy_meV_per_atom": 80.5, "vibrational_free_energy_meV_per_atom": {"50 K": 80, "100 K": 80, "200 K": 74, "298 K": 63, "600 K": -6, "1000 K": -151}, "vibrational_entropy_J_per_K_mol_atoms": {"50 K": 0.5, "100 K": 2.5, "200 K": 8.4, "298 K": 14.4, "600 K": 28.5, "1000 K": 40.5}, "isochoric_heat_capacity_J_per_K_mol_atoms": {"50 K": 1.3, "100 K": 5.1, "200 K": 12.5, "298 K": 17.3, "600 K": 22.5, "1000 K": 24.0}, "isochoric_specific_heat_at_298_K_J_per_g_K": 0.428, "mean_on_site_force_constant_N_per_m": {"Al": 320, "Sn": 358, "Sb": 643, "O": 263}, "rms_displacement_along_one_axis_at_298_K_Å": {"Al": 0.058, "Sn": 0.051, "Sb": 0.049, "O": 0.065}, "rms_displacement_along_one_axis_at_0_K_Å": {"Al": 0.042, "Sn": 0.029, "Sb": 0.027, "O": 0.05}, "rms_displacement_by_axis_at_298_K_Å": {"Al": {"c": 0.066, "perpendicular to c": 0.054}, "Sn": {"c": 0.049, "perpendicular to c": 0.051}, "Sb": {"c": 0.054, "perpendicular to c": 0.046}, "O": {"c": 0.068, "perpendicular to c": 0.063}}}, "ground_state": {"method": "r²SCAN", "program": "dft", "energy_above_hull_meV_per_atom": 42, "magnetic_order": "none"}, "notes_on_the_results": {"notes": ["The zone's boundary is listed only where a wave doubles the cell. The softest mode there has 35% of its kinetic energy on Sb, 32% on Sn and 25% on O, and moves the atoms mostly perpendicular to c."]}, "run_times": {"this_property": ["r²SCAN single point (18 atoms, 96 k-points): 11 s on 4 vCPUs (AMD EPYC).", "r²SCAN single point, 47 runs: from 8 s (18 atoms, 96 k-points) to 24 s (36 atoms, 48 k-points) on 16 vCPUs (AMD EPYC), summing to 12 min.", "r²SCAN DFPT permittivity and Born charges with their ground state (18 atoms, 75 k-points, further k-points of its own for the field's response): 17 s on 16 vCPUs (AMD EPYC).", "phonopy, phonon spectrum and thermal properties from given force constants (18 atoms): 15 s on 4 vCPUs (Intel Xeon).", "phonopy, phonon density of states from given force constants (18 atoms): 5 s on 4 vCPUs (AMD EPYC).", "phonopy, phonon dispersion from given force constants (18 atoms): 2 s on 4 vCPUs (AMD EPYC).", "Together these used 3.3 vCPU-hours."]}}